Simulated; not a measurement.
{"formula": "LaAu3Al", "space_group": "P6_3/mmc", "property": "Mössbauer parameters", "of": {"nucleus": "197Au"}, "method": {"name": "r²SCAN", "program": "dft", "known_error": "Those of linear gold(I) were 11 to 38% too small, and those of square-planar gold(III) up to 1.9 mm/s off, most of all where the measured one is near zero."}, "notes": ["Spin–orbit coupling is left out, which can move the gradients at and beside Au. In our tests it moved some heavy elements' by next to nothing, and Bi's in Bi₂Se₃ by over half.", "The line was fitted to shifts from −1.47 to +2.45 mm/s, so one outside that range may be further off."], "structure": {"cell": {"a": 6.62, "c": 5.645}, "sites": [["La", "2c", "1/3", "2/3", 0.25], ["Au", "6h", 0.809, 0.618, 0.25], ["Al", "2a", 0, 0, 0]], "relaxed_in": "r²SCAN", "starting_structure": "a calculated one from the Alexandria database"}, "values": {"sites": {"Au": {"isomer_shift_mm_per_s": null, "quadrupole_splitting_mm_per_s": -2.32, "Vzz_1e21_V_per_m2": -21.7, "asymmetry": 0.23, "Vzz_axis": "at right angles to c"}}}, "ground_state": {"method": "r²SCAN", "program": "dft", "energy_above_hull_meV_per_atom": 62, "magnetic_order": "none"}, "notes_on_the_results": {"notes": ["The parameters are for atoms at rest. Velocities are for the γ ray of 77.3 keV. The splitting has the sign of eQVzz, for the ground level's tabulated quadrupole moment Q of +547 mb (Stone, IAEA, INDC(NDS)-0833, 2021).", "At Au the isomer shift comes out as +5.48 mm/s.", "By Löwdin's projections in the DFT code, Au's d orbitals hold 9.64 electrons, and dxy + dx²−y² − (dxz + dyz)/2 − dz² is +0.05, with z along the axis of Vzz. These counts move charge from anions to cations, so they compare only between sites with like neighbours, and to about 0.03 electron. A positive imbalance makes Vzz more positive, but uneven p orbitals, which aren't counted, often outweigh it.", "The isomer shift is against a source in Pt, from the density at the nucleus by a straight line that is fitted to the measured shifts of 12 sites. It misses those by nearly a fifth of their range, so the shift isn't given as a value."]}, "run_times": {"this_property": ["r²SCAN single point with electric field gradients (10 atoms, 2,205 k-points): 51 s on 4 vCPUs (Intel Xeon).", "r²SCAN single point with electric field gradients on a coarser k-mesh as a check (10 atoms, 1,100 k-points): 39 s on 4 vCPUs (Intel Xeon).", "r²SCAN single point (10 atoms, 576 k-points): 31 s on 4 vCPUs (AMD EPYC).", "Together these used 8.1 vCPU-minutes."]}}